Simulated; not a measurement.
{"formula": "Sr3ScBi3", "space_group": "C2/m", "property": "refractive index and optical absorption", "method": {"name": "r²SCAN+rVV10 by independent particles, moved to HSE06's gap, without excitons, local fields, phonons or spin–orbit coupling", "program": "dft", "known_error": "In our tests on 54 crystals with direct gaps over 1.2 eV, it missed the refractive index measured below the gap by 3% on average, while Abbe numbers were about a quarter too high, and absorption near the edge was often only half the measured."}, "notes": ["If p, d or f levels of Bi form a band edge, spin–orbit coupling mixes them, which can brighten a weak or forbidden transition, though not one that parity forbids.", "The onsets share the error of HSE06's gap. In our tests on 56 compounds of Tl, Pb or Bi, HSE06 without spin–orbit coupling missed the measured gap by 0.5 eV on average, and was usually too wide.", "Coordinates of k are in the reciprocal axes of the conventional cell.", "The remaining notes are on the crystal's structure and ground state.", "Without spin–orbit coupling, the gap in r²SCAN+rVV10 of a compound of Pb, Bi or Po can be far wider than the real one, as it is in PbTe and Bi₂Te₃.", "With spin–orbit coupling a gap in r²SCAN+rVV10 is usually too narrow, so it needn't be nearer the real one than the gap without."], "caution": "Some of these results are doubtful; see the notes after them.", "structure": {"cell": {"a": 9.334, "b": 14.138, "c": 8.293, "beta": 98.24}, "sites": [["Sr", "4g", 0, 0.1659, 0], ["Sr", "4h", 0, 0.2266, 0.5], ["Sr", "4i", 0.3996, 0, 0.1528], ["Sc", "4i", 0.1886, 0, 0.6423], ["Bi", "4i", 0.1041, 0, 0.2947], ["Bi", "8j", 0.1803, 0.335, 0.215]], "relaxed_in": "r²SCAN+rVV10", "starting_structure": "a calculated one from the Alexandria database"}, "values": {"refractive_index_at_long_wavelengths": 3.05, "electronic_permittivity": 9.28, "refractive_index_at_589_nm": 4.22, "refractive_index_at_589_nm_by_polarisation": {"at 23° from c": 3.89, "along b": 4.33, "at 31° from a": 4.41}, "birefringence_at_long_wavelengths": 0.147, "birefringence_at_589_nm": 0.524, "abbe_number": null, "onset_of_direct_absorption_at_1_per_μm_eV": 1.69, "onset_above_band_gap_eV": 0.6, "onset_of_direct_absorption_at_10_per_μm_eV": 1.96, "direct_absorption_at_589_nm_per_μm": 17, "efficiency_of_an_ideal_solar_cell_0.5_μm_thick_by_direct_absorption_percent": 17.2}, "ground_state": {"method": "r²SCAN+rVV10", "program": "dft", "energy_above_hull_meV_per_atom": 66, "magnetic_order": "none"}, "notes_on_the_results": {"notes": ["Every transition is moved up by 0.25 eV, which makes the least direct gap 1.34 eV, as in HSE06. The band gap in HSE06 is 1.08 eV, and without phonons nothing is absorbed between the two.", "The transition across r²SCAN+rVV10's least direct gap, at the zone-boundary point k = (0, 1, 0.5), is forbidden or nearly so: its Kane energy 2|p|²/m is under 0.01 eV. The first transition at that point whose mean Kane energy is 1 eV or more lies 0.84 eV higher.", "Direct absorption that is under 1 per μm, but can still matter in a thick piece, begins at the least direct gap of 1.34 eV.", "The polarisations' onsets lie close together: their spread, from where one reaches 1 per μm to where all do, is 0.03 eV.", "Up to 8 eV, the mean ε₂, smoothed by 0.1 eV, has a peak of 14 at 2.8 eV.", "Light of 589 nm lies above the direct gap, so the index there is the real part of a complex one, which we haven't tested and which can change fast with the wavelength. The mean index doesn't rise from 656 nm to 486, where it is 4.02 and 3.89, so it has no Abbe number.", "Sunlight (AM1.5G) offers 44.5 mA/cm² above the band gap of 1.08 eV, of which a film 500 nm thick on a mirror, with no reflection at its front, absorbs 24.1 by direct transitions. With only the radiative loss of a perfect absorber with that gap, a film's efficiency would be 17.2%.", "Spin–orbit coupling, which is left out, narrows the least direct gap by 0.22 eV, and may move the onsets by as much."]}, "run_times": {"this_property": ["HSE06 single point with band energies (14 atoms, 30 k-points, bands at 4 k-points): 24 s on 32 vCPUs (AMD EPYC).", "r²SCAN+rVV10 single point with independent-particle optics (14 atoms, 75 k-points, 217 bands, k·p interpolation between the k-points): 67 s on 16 vCPUs (AMD EPYC).", "r²SCAN+rVV10 single point with independent-particle optics (14 atoms, 75 k-points, 1 k-point for the optics, 65 empty bands): 33 s on 16 vCPUs (Intel Xeon).", "Together these used 39 vCPU-minutes."]}}